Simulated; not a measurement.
{"formula": "Mo2CrFe3", "space_group": "R-3m", "property": "magnetic moments under pressure", "method": {"name": "r²SCAN, from cells of slightly less and more volume with the shape and atoms relaxed, at 0 K", "program": "dft", "known_error": "In our tests of r²SCAN on three strongly magnetic metals, the net moment's fall with pressure was within 12% of the measured one in two of them, but three times too small in YFe₂, and in 29 crystals whose d ln m/d ln V was 1 or more, another meta-GGA found no magnetic order in half, and typically differed by a factor of two in the rest."}, "notes": ["The remaining notes are on the crystal's structure and ground state.", "r²SCAN puts the magnetic metals Cr, Fe and Co too low in energy beside many of their compounds, so one that has been made can seem unstable, most of all where that element is among its competing phases.", "r²SCAN can give a metal moments that are too large, or that the real one lacks, and can choose the wrong order."], "caution": "The crystal's structure or ground state is in some doubt; see the notes after the results.", "structure": {"cell": {"a": 4.766, "c": 11.776}, "sites": [["Mo", "6c", 0, 0, 0.3741], ["Cr", "3a", 0, 0, 0], ["Fe", "9d", 0.5, 0, 0.5]], "relaxed_in": "r²SCAN", "starting_structure": "a calculated one from the Alexandria database"}, "values": {"log_moment_slope_with_log_volume": 2.53, "hydrostatic_bulk_modulus_GPa": 173}, "ground_state": {"method": "r²SCAN", "program": "dft", "energy_above_hull_meV_per_atom": 199, "magnetic_order": "antiferromagnetic", "kind_of_order_is_decided_in_this_method": false}, "notes_on_the_results": {"notes": ["With 2% less and more volume (steps of 0.02 in ln V), and the shape and atoms relaxed, in the same magnetic order, the pressure changes by +3.53 and −3.38 GPa, which is a bulk modulus of 173 GPa. Each 1% of volume changes a by 0.28% and c by 0.43%.", "The integral of the spin density's size, which is 1.64 μB per atom, changes by −5.45% when squeezed and by +4.66% when stretched, so d ln m/d ln V is 2.53.", "The remaining notes are on the crystal's structure and ground state.", "The magnetic order is undecided, since the lowest states are too close to rank with confidence.", "In its magnetic order, a distortion shifts atoms by up to 0.08 Å, which is averaged out in the structure that is given."]}, "run_times": {"this_property": ["r²SCAN relaxation in a fixed cell, 7 runs (12 atoms, 784 k-points, spin-polarised): from 30 s (2 steps) to 1.8 min (4 steps) on 16 vCPUs, summing to 6.3 min."]}}